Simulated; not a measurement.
{"formula": "C12H13N5O5", "space_group": "P2_1", "property": "refractive index and optical absorption", "method": {"name": "r²SCAN+rVV10 by independent particles, moved to HSE06's gap, without excitons, local fields, phonons or spin–orbit coupling", "program": "dft", "known_error": "In our tests on three crystals of molecules or rare-gas atoms the refractive index was 6 to 9% too high, partly because their relaxed cells are denser than the measured ones."}, "notes": ["Local fields, which are strong in a molecule or a molecular ion, would lower the index most along its bonds, and can halve the birefringence, though they hardly changed a carbonate's.", "The onsets rest on HSE06's gap, which is too narrow in such crystals, and leave out excitons, which lower a real edge and so take back much of that error, or reverse it. In our two tests, that gap lay 0.3 and 0.4 eV above the measured edge of absorption.", "Coordinates of k are in the reciprocal axes of the conventional cell.", "The remaining notes are on the crystal's structure and ground state.", "In a crystal of molecules, the gap in r²SCAN+rVV10 was typically 35 to 45% narrower than by G₀W₀ in our tests."], "values": {"refractive_index_at_long_wavelengths": 1.8, "electronic_permittivity": 3.23, "refractive_index_at_589_nm": 1.85, "refractive_index_at_589_nm_by_polarisation": {"along b": 1.64, "at 23° from c": 1.9, "at 51° from a": 2.0}, "birefringence_at_long_wavelengths": 0.321, "birefringence_at_589_nm": 0.36, "abbe_number": 19, "onset_of_direct_absorption_at_1_per_μm_eV": 4.05, "onset_above_band_gap_eV": 0.12, "onset_of_direct_absorption_at_10_per_μm_eV": 4.27, "direct_absorption_at_589_nm_per_μm": 0, "efficiency_of_an_ideal_solar_cell_0.5_μm_thick_by_direct_absorption_percent": 0.0}, "structure": {"cell": {"a": 6.862, "b": 14.864, "c": 6.926, "beta": 118.55}, "sites": [["C", "2a", 0.0128, 0, 0.3262], ["C", "2a", 0.008, 0.716, 0.5919], ["C", "2a", 0.0287, 0.7676, 0.3076], ["C", "2a", 0.044, 0.5254, 0.8909], ["C", "2a", 0.1101, 0.067, 0.0618], ["C", "2a", 0.1477, 0.8358, 0.1004], ["C", "2a", 0.1489, 0.4533, 0.6258], ["C", "2a", 0.2306, 0.0182, 0.4954], ["C", "2a", 0.2315, 0.7764, 0.4991], ["C", "2a", 0.3232, 0.0825, 0.2314], ["C", "2a", 0.3858, 0.0588, 0.4471], ["C", "2a", 0.4057, 0.8194, 0.4833], ["H", "2a", 0.0648, 0.1876, 0.3139], ["H", "2a", 0.0615, 0.0852, 0.8934], ["H", "2a", 0.1291, 0.8617, 0.9462], ["H", "2a", 0.1536, 0.9686, 0.6975], ["H", "2a", 0.2769, 0.2102, 0.7317], ["H", "2a", 0.2819, 0.3729, 0.3818], ["H", "2a", 0.3304, 0.4762, -0.0072], ["H", "2a", 0.3441, 0.3127, 0.201], ["H", "2a", 0.3836, 0.7066, 0.9555], ["H", "2a", 0.4441, 0.1134, 0.1936], ["H", "2a", 0.4182, 0.6212, 0.1019], ["H", "2a", 0.4713, 0.883, 0.2534], ["H", "2a", 0.4468, 0.5692, 0.4222], ["O", "2a", 0.0928, 0.4338, 0.4273], ["O", "2a", 0.2493, 0.5107, 0.0571], ["O", "2a", 0.2905, 0.996, 0.7041], ["O", "2a", 0.3376, 0.433, 0.7854], ["O", "2a", 0.4618, 0.6837, 0.1075], ["N", "2a", 0.0197, 0.2951, 0.896], ["N", "2a", 0.1108, 0.2282, 0.6292], ["N", "2a", 0.2156, 0.7435, 0.6763], ["N", "2a", 0.349, 0.8492, 0.2766], ["N", "2a", 0.392, 0.3336, 0.3565]], "relaxed_in": "r²SCAN+rVV10", "starting_structure": "a measured one from the Crystallography Open Database"}, "ground_state": {"method": "r²SCAN+rVV10", "program": "dft", "energy_above_hull_meV_per_atom": 157, "magnetic_order": "none"}, "notes_on_the_results": {"notes": ["Every transition is moved up by 0.78 eV, which makes the least direct gap 4.02 eV, as in HSE06. The band gap in HSE06 is 3.93 eV, and without phonons nothing is absorbed between the two.", "The transition across r²SCAN+rVV10's least direct gap, at the zone-boundary point k = (0, 0, 0.5), is weak: its Kane energy 2|p|²/m is 0.08 eV, as a mean over polarisations. The first transition at that point whose mean Kane energy is 1 eV or more lies 0.64 eV higher.", "The polarisations' onsets lie close together: their spread, from where one reaches 1 per μm to where all do, is 0.04 eV.", "Up to 11 eV, the mean ε₂, smoothed by 0.1 eV, has peaks of 4.3 at 4.9 eV, 2.4 at 5.7 eV, 3.8 at 6.5 eV and 1.8 at 8.7 eV."]}, "run_times": {"this_property": ["HSE06 single point with band energies (70 atoms, 10 k-points, bands at 6 k-points): 93 s on 16 vCPUs (Intel Xeon).", "r²SCAN+rVV10 single point with independent-particle optics (70 atoms, 32 k-points, 274 bands, k·p interpolation between the k-points): 2.7 min on 16 vCPUs (Intel Xeon).", "r²SCAN+rVV10 single point with independent-particle optics (70 atoms, 32 k-points, 1 k-point for the optics, 95 empty bands): 91 s on 16 vCPUs (Intel Xeon).", "Together these used 93 vCPU-minutes."]}}